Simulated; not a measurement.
{"formula": "Mg2TiSnO6", "space_group": "R3", "property": "refractive index and optical absorption", "method": {"name": "r²SCAN by independent particles, moved to HSE06's gap, without excitons, local fields, phonons or spin–orbit coupling", "program": "dft", "known_error": "In our tests on 54 crystals with direct gaps over 1.2 eV, it missed the refractive index measured below the gap by 3% on average, while Abbe numbers were about a quarter too high, and absorption near the edge was often only half the measured."}, "notes": ["The onsets share the error of HSE06's gap. In our tests on 35 oxides of early transition metals to which it gave over 4 eV, HSE06's gap was always wider than the measured one, mostly an edge of absorption, by 1.0 eV on average.", "Coordinates of k are in the reciprocal axes of the conventional cell.", "The remaining notes are on the crystal's structure and ground state.", "In a wide-gap oxide of Ti, V, Nb, Ta, Mo or W, the gap in r²SCAN is typically 0 to 15% below the measured edge of absorption, by our tests."], "structure": {"cell": {"a": 5.155, "c": 13.848}, "sites": [["Mg", "3a", 0, 0, 0], ["Mg", "3a", 0, 0, 0.4967], ["Ti", "3a", 0, 0, 0.209], ["Sn", "3a", 0, 0, 0.7086], ["O", "9b", 0.0378, 0.3447, 0.2716], ["O", "9b", 0.042, 0.6754, 0.7741]], "relaxed_in": "r²SCAN", "starting_structure": "a calculated one from the Alexandria database"}, "values": {"refractive_index_at_long_wavelengths": 1.99, "electronic_permittivity": 3.94, "refractive_index_at_589_nm": 2.03, "refractive_index_at_589_nm_by_polarisation": {"across c": 2.05, "along c": 2.0}, "birefringence_at_long_wavelengths": 0.042, "birefringence_at_589_nm": 0.045, "abbe_number": 30, "onset_of_direct_absorption_at_1_per_μm_eV": 5.06, "onset_above_band_gap_eV": 0.17, "onset_of_direct_absorption_at_10_per_μm_eV": 5.24, "direct_absorption_at_589_nm_per_μm": 0, "efficiency_of_an_ideal_solar_cell_0.5_μm_thick_by_direct_absorption_percent": 0.0}, "ground_state": {"method": "r²SCAN", "program": "dft", "energy_above_hull_meV_per_atom": 30, "magnetic_order": "none"}, "notes_on_the_results": {"notes": ["Every transition is moved up by 1.23 eV, which makes the least direct gap 5.03 eV, as in HSE06. The band gap in HSE06 is 4.90 eV, and without phonons nothing is absorbed between the two.", "The transition across r²SCAN's least direct gap, at the zone-boundary point k = (0, 0.5, 1), is weak: its Kane energy 2|p|²/m is 0.11 eV, as a mean over polarisations (0.06 across c and 0.19 along c). The first transition at that point whose mean Kane energy is 1 eV or more lies 2.93 eV higher.", "The polarisations' onsets lie close together: their spread, from where one reaches 1 per μm to where all do, is 0.04 eV.", "Up to 12 eV, the mean ε₂, smoothed by 0.1 eV, has peaks of 4.7 at 5.8 eV, 4.3 at 7.2 eV, 5.5 at 8.1 eV and 2.4 at 10.7 eV."]}, "run_times": {"this_property": ["HSE06 single point with band energies (10 atoms, 4×4×4 k-mesh, bands at 3 k-points): 18 s on 16 vCPUs (AMD EPYC).", "r²SCAN single point with independent-particle optics (10 atoms, 196 k-points, 72 bands, k·p interpolation between the k-points): 40 s on 4 vCPUs (AMD EPYC).", "r²SCAN single point with independent-particle optics (10 atoms, 196 k-points, 1 k-point for the optics, 22 empty bands): 13 s on 4 vCPUs (AMD EPYC).", "Together these used 8.3 vCPU-minutes."]}}